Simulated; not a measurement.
{"formula": "RbCuCl3", "space_group": "P6_3/mmc", "property": "magnetic ground state among collinear orders", "method": {"name": "r²SCAN+rVV10", "program": "dft", "known_error": "On oxides and halides that come out as metals without a U in our tests, it told rightly whether a magnet has a net moment or is an antiferromagnet in 25 of 44, and gave moments to 32 of 38 that have no magnetic order. Its competing phases and elements may have used any of our builds. Put on one zero, their energies agreed within 0.13 meV per atom in nine of ten, but about one magnetic run in fifty ended in another state."}, "notes": ["The moments are spins alone, and a site's is that within a sphere whose radius is about 0.4 of its atom's shortest bond.", "Without a U, r²SCAN+rVV10 can turn an insulating oxide or halide with moments into a metal.", "r²SCAN+rVV10 can give a metal moments that are too large, or that the real one lacks, and can choose the wrong order."], "caution": "Some of these results are doubtful; see the notes after them.", "structure": {"cell": {"a": 6.862, "c": 5.815}, "sites": [["Rb", "2c", "1/3", "2/3", 0.25], ["Cu", "2a", 0, 0, 0], ["Cl", "6h", 0.8374, 0.6748, 0.25]], "relaxed_in": "r²SCAN+rVV10", "starting_structure": "a calculated one from the Materials Project"}, "values": {"magnetic_order": "ferromagnetic", "kind_of_order_is_decided_in_this_method": false, "net_moment_μB_per_formula_unit": 1.0, "magnetisation_T": 0.098, "site_moments_μB": {"Cu": 0.57, "Cl": 0.12}, "spin_polarisation_at_fermi_level_percent": -100, "whole_band_gap_of_the_insulating_spin_eV": 5.03, "list_of_orders": [{"order": "parallel spins", "energy_meV_per_magnetic_atom": 0}, {"order": "spins opposed in none of the Cu–Cu pairs at 2.91 Å and 2/3 at 6.86 Å", "energy_meV_per_magnetic_atom": 2.3}, {"order": "spins opposed in half of the Cu–Cu pairs at 2.91 Å and 2/3 at 6.86 Å", "energy_meV_per_magnetic_atom": 28}, {"order": "spins opposed in half of the Cu–Cu pairs at 2.91 Å and none at 6.86 Å", "energy_meV_per_magnetic_atom": 31}, {"order": "spins opposed in all of the Cu–Cu pairs at 2.91 Å and none at 6.86 Å", "energy_meV_per_magnetic_atom": 50}]}, "ground_state": {"method": "r²SCAN+rVV10", "program": "dft", "energy_above_hull_meV_per_atom": 45}, "notes_on_the_results": {"notes": ["By their coarse meshes of k-points, the list's energies can be several meV off.", "The polarisation is averaged over about 0.1 eV, and is negative since it favours the minority spin.", "The crystal lies 45 meV per atom above another structure of this formula, one from the Materials Project in space group I4/mcm.", "Another structure of this formula, one from the Materials Project in space group C2/c, lies 30 meV per atom below the crystal.", "The magnetic order is undecided, since the lowest states are too close to rank with confidence. One of them has opposed spins and no net moment, and the values are for another.", "This is the lowest state found from 11 collinear starts. The list's distances and energies, per Cu, are from rougher runs with fewer k-points, on the structure relaxed from parallel spins. With the full k-points, and relaxed only where that promised a gain, the best other state lies 2.3 meV per Cu higher. The list leaves out further states, from +63 up.", "The Cu ions lie on a symmetry axis and, by a rough count from the net moment, may have their d level partly filled. Uniform strains that split it led to no clearly lower state, but no run started from a Jahn–Teller distortion that alternates from ion to ion. So r²SCAN+rVV10 could have missed a gap that needs such a distortion, or an order of the orbitals or charges.", "It is a half-metal, with its gap in the majority spin."]}}